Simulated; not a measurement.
{"material": "amorphous SiO₂/largely crystalline HfO₂ with an oxide layer of 75% Mo and 25% In", "family": "dipole layers between amorphous silica and largely crystalline hafnia", "design": {"dopant": "Mo", "codopant": "In", "share": 25}, "added_cations_1e14_per_cm2": {"In": 1.81, "Mo": 5.44}, "method": "Learned potentials made this structure. NEP89 quenched the two films, and PET-MAD relaxed them, and then, with every mass set to 25 u, melted the middle of the stack at 5000 K, held it at 3200 K for 4.5 ps, cooled it to 1400 K in 9 ps and then to 100 K, and relaxed it. r²SCAN at 500 eV (PAW, Γ point, dipole correction) then relaxed it for up to 12 steps, towards 0.12 eV/Å. Atoms tagged 0 stayed where the potentials put them, and those tagged 2 moved as one body. The undoped stacks' and crystalline oxides' values were calculated beforehand in the DFT code, with the same PAW files. A threshold shift is the vacuum step of a blank, which is the same stack with a layer of HfO₂, less this stack's.", "check_against_measurements": "This method missed its check: for six elements, differences between mean shifts were 0.32 V off, where 0.25 was allowed and predicting no change gives 0.44. That supports a large change's direction, and not its size. The other quantities are unchecked. No measured shift was compared for In. No measured shift was compared for Mo.", "limits": "There is no silicon channel, gate metal or fixed charge, and the layer was put at the interface by hand. The potentials have no explicit long-range electrostatics. PET-MAD's energies favour large dipoles more than r²SCAN's do, so it probably exaggerates differences between layers. The slab's free faces can set its gap. The melt's height is fixed by an assumed volume for each oxide, which the added thickness mostly repeats.", "note": "This is one small glass. Its step scatters from glass to glass by 0.6 to 1.2 V, depending on the layer, so only the mean of many is a prediction. A state's shares are as the DFT code divides it among the atoms, and another division would give other shares.", "zero_of_the_shifts": "The blank only adds HfO₂ to HfO₂, which should shift nothing, yet its vacuum step lies 0.26 ± 0.05 V from that of the stack with no layer, for an unknown cause. So the zero of these shifts is unsure by about that much, and those from the blank were mostly more negative than the measured ones.", "threshold_shift_of_all_cells_V": {"mean": -0.289, "standard_error": 0.073, "cells": 125, "mean_from_the_stack_with_no_layer": -0.028}, "r2SCAN": {"vacuum_step_hafnia_less_silica_eV": -1.228, "slab_gap_eV": 2.36, "highest_filled_state_shares": {"Si": 0.0, "O": 0.96, "Hf": 0.04, "Mo": 0.0, "In": 0.0}, "lowest_empty_state_shares": {"Si": 0.0, "O": 0.37, "Hf": 0.01, "Mo": 0.56, "In": 0.05}, "threshold_shift_V": -0.315, "largest_force_left_eV_per_angstrom": 0.117, "dopants": {"In": {"effective_coordination_number": 6.35, "oxygen_bond_angstrom": 2.216, "share_of_its_oxygens_on_Si": 0.0, "share_of_its_oxygens_on_Hf": 0.5}, "Mo": {"effective_coordination_number": 4.16, "oxygen_bond_angstrom": 1.804, "share_of_its_oxygens_on_Si": 0.11, "share_of_its_oxygens_on_Hf": 0.44}}, "Si_O_Si_bridges": 45, "oxygens_on_one_Si": 6, "O_O_bonds": 0}, "structure_from_the_learned_potentials": {"cell_angstrom": [10.5, 10.5, 30.0], "elements": "Si O Si Si Si O O O O Si O O Si O O O O O Si O O Si O O Si Si O Si O Si O O O O Si O O Si O Si O O O Si Si O Si Si Si O Si O O O Si O O O O O O O O Si O O O O O Si O O Hf O Hf O O O O O O Hf O O O Hf Hf O Hf O O Hf Hf Hf O O Hf O Hf O O Hf Hf Hf O Hf O O O Hf O O Hf Hf Hf O O O O O O Hf O O Hf O O O O O O O O O O Hf O O Hf Hf O O O O O Mo O In Mo O O O Mo O Mo O In Mo O O O O O O O O Mo O O O O O O", "tags": "00001001110001000001110011011001110110111000011011000011100110111100100022121212221221212222211121112112212222112212212112211122222111111211111111111111111111111111111111111", "positions_angstrom": [[8.664, 9.329, 6.056], [10.185, 8.838, 5.995], [7.684, 6.596, 5.909], [7.259, 2.282, 8.335], [7.92, 8.794, 11.395], [2.057, 10.131, 5.977], [5.978, 1.662, 7.542], [2.713, 5.407, 11.09], [4.356, 7.413, 11.794], [2.845, 2.421, 8.878], [9.453, 3.037, 5.062], [3.985, 9.291, 7.452], [4.941, 5.082, 6.082], [9.942, 10.374, 8.989], [10.035, 4.465, 7.312], [1.264, 8.725, 8.041], [8.048, 9.364, 7.576], [1.68, 3.224, 8.109], [7.469, 8.053, 8.376], [1.619, 1.066, 12.636], [3.572, 7.305, 9.323], [1.342, 1.216, 11.08], [6.226, 5.941, 5.566], [8.746, 0.332, 5.446], [5.305, 4.382, 8.995], [3.924, 6.364, 10.621], [8.416, 2.32, 7.22], [9.157, 0.726, 10.13], [4.235, 3.189, 9.054], [5.539, 1.998, 5.996], [4.389, 0.881, 5.725], [0.519, 6.413, 12.071], [0.168, 8.232, 10.369], [7.847, 1.464, 9.579], [3.386, 0.126, 6.767], [2.354, 2.261, 10.404], [0.525, 4.905, 9.798], [2.026, 5.938, 5.93], [8.624, 10.249, 11.302], [4.914, 8.967, 11.632], [6.788, 3.736, 8.894], [6.88, 1.986, 5.073], [7.811, 8.13, 5.308], [4.512, 8.522, 8.754], [0.859, 4.606, 8.226], [10.295, 1.676, 10.777], [10.107, 4.041, 13.654], [1.22, 8.806, 6.42], [1.126, 5.155, 11.296], [5.17, 5.381, 10.26], [9.922, 4.499, 5.683], [8.8, 5.603, 5.287], [1.813, 5.718, 7.531], [5.887, 7.891, 8.235], [0.01, 7.91, 11.955], [0.676, 4.053, 12.428], [6.475, 8.916, 12.068], [4.932, 5.23, 7.686], [3.539, 5.602, 5.464], [1.67, 10.299, 10.289], [0.329, 3.595, 15.05], [0.9, 5.006, 5.166], [4.81, 9.441, 10.069], [0.678, 9.39, 9.38], [7.844, 8.116, 9.926], [8.911, 7.897, 12.301], [4.967, 3.49, 5.772], [1.839, 7.519, 5.677], [0.846, 8.826, 12.955], [8.409, 1.913, 5.649], [7.998, 6.759, 7.524], [3.024, 1.074, 8.01], [6.232, 5.232, 23.412], [7.344, 3.482, 23.121], [1.598, 9.766, 19.838], [10.065, 10.48, 22.924], [6.786, 2.766, 14.911], [7.674, 1.733, 24.935], [4.894, 9.884, 16.755], [4.865, 1.73, 24.887], [10.064, 3.475, 22.92], [3.568, 10.48, 24.51], [3.325, 8.358, 14.899], [2.096, 10.479, 23.118], [7.345, 10.484, 23.122], [2.339, 9.967, 13.538], [0.98, 1.729, 23.401], [6.052, 5.097, 21.31], [0.982, 8.73, 23.403], [2.423, 8.731, 24.933], [2.423, 1.732, 24.926], [8.82, 3.48, 24.508], [0.982, 5.228, 23.402], [7.291, 3.506, 20.771], [9.657, 6.326, 16.675], [10.33, 3.736, 18.651], [6.233, 8.734, 23.41], [4.077, 9.895, 12.606], [9.535, 7.096, 20.87], [7.665, 6.711, 19.584], [4.816, 10.482, 22.927], [3.481, 4.651, 21.141], [0.03, 3.419, 20.69], [8.819, 10.482, 24.51], [7.676, 5.231, 24.938], [3.572, 2.178, 18.211], [10.117, 1.731, 24.88], [4.866, 5.231, 24.886], [2.094, 6.98, 23.12], [6.229, 1.733, 23.411], [5.865, 8.734, 21.374], [3.514, 3.262, 19.858], [3.568, 6.979, 24.512], [3.566, 3.48, 24.51], [8.932, 0.07, 20.807], [10.063, 6.979, 22.92], [4.866, 8.729, 24.883], [8.512, 8.07, 15.118], [2.423, 5.23, 24.932], [10.444, 6.816, 19.077], [8.782, 3.597, 16.749], [8.822, 6.98, 24.511], [7.676, 8.736, 24.937], [0.306, 8.866, 16.461], [5.211, 0.084, 20.787], [6.114, 1.87, 21.333], [4.815, 6.98, 22.927], [10.118, 5.228, 24.876], [4.815, 3.48, 22.928], [2.095, 3.482, 23.115], [10.118, 8.725, 24.879], [1.417, 4.938, 21.23], [7.613, 8.952, 17.383], [5.425, 8.549, 18.931], [8.801, 2.17, 20.809], [2.87, 9.549, 16.751], [8.966, 4.883, 20.853], [7.344, 6.983, 23.127], [6.825, 2.783, 17.002], [5.818, 7.014, 20.378], [4.016, 6.188, 20.124], [0.783, 8.517, 21.208], [8.561, 8.678, 21.275], [4.872, 2.917, 16.981], [4.691, 6.664, 16.606], [6.235, 9.874, 18.027], [5.106, 0.913, 18.844], [8.597, 5.282, 18.301], [7.673, 1.806, 13.711], [6.608, 1.442, 12.467], [2.233, 0.2, 15.338], [10.267, 1.298, 16.728], [7.955, 6.451, 15.02], [9.029, 2.916, 13.143], [0.108, 2.99, 16.829], [8.381, 0.345, 14.443], [9.031, 10.057, 16.279], [4.452, 6.865, 14.945], [10.22, 10.407, 19.411], [3.633, 5.512, 14.369], [1.843, 6.405, 16.696], [2.47, 0.479, 18.096], [1.986, 8.463, 18.351], [6.3, 6.736, 14.243], [3.31, 10.319, 20.608], [1.84, 3.032, 17.269], [0.565, 7.28, 17.363], [7.176, 10.398, 19.711], [7.355, 0.912, 17.111], [7.092, 3.74, 18.82], [0.952, 1.801, 21.278], [9.128, 5.343, 14.026], [7.264, 5.75, 16.464]]}, "structure_after_r2SCAN": {"cell_angstrom": [10.5, 10.5, 30.0], "elements": "Si O Si Si Si O O O O Si O O Si O O O O O Si O O Si O O Si Si O Si O Si O O O O Si O O Si O Si O O O Si Si O Si Si Si O Si O O O Si O O O O O O O O Si O O O O O Si O O Hf O Hf O O O O O O Hf O O O Hf Hf O Hf O O Hf Hf Hf O O Hf O Hf O O Hf Hf Hf O Hf O O O Hf O O Hf Hf Hf O O O O O O Hf O O Hf O O O O O O O O O O Hf O O Hf Hf O O O O O Mo O In Mo O O O Mo O Mo O In Mo O O O O O O O O Mo O O O O O O", "tags": "00001001110001000001110011011001110110111000011011000011100110111100100022121212221221212222211121112112212222112212212112211122222111111211111111111111111111111111111111111", "positions_angstrom": [[8.664, 9.329, 6.056], [10.185, 8.838, 5.995], [7.684, 6.596, 5.909], [7.259, 2.282, 8.335], [7.935, 8.756, 11.4], [2.057, 10.131, 5.977], [5.978, 1.662, 7.542], [2.667, 5.391, 11.029], [4.315, 7.384, 11.79], [2.84, 2.415, 8.88], [9.453, 3.037, 5.062], [3.985, 9.291, 7.452], [4.941, 5.082, 6.082], [9.916, 10.266, 9.029], [10.035, 4.465, 7.312], [1.264, 8.725, 8.041], [8.048, 9.364, 7.576], [1.68, 3.224, 8.109], [7.469, 8.053, 8.376], [1.601, 0.983, 12.637], [3.562, 7.308, 9.311], [1.348, 1.165, 11.075], [6.226, 5.941, 5.566], [8.746, 0.332, 5.446], [5.298, 4.376, 8.994], [3.889, 6.345, 10.596], [8.416, 2.32, 7.22], [9.151, 0.683, 10.122], [4.227, 3.187, 9.056], [5.539, 1.998, 5.996], [4.389, 0.881, 5.725], [0.457, 6.276, 12.11], [0.237, 8.111, 10.368], [7.858, 1.44, 9.559], [3.386, 0.126, 6.767], [2.361, 2.213, 10.405], [0.481, 4.875, 9.785], [2.026, 5.938, 5.93], [8.595, 10.241, 11.323], [4.93, 8.924, 11.628], [6.785, 3.729, 8.906], [6.88, 1.986, 5.073], [7.811, 8.13, 5.308], [4.512, 8.522, 8.754], [0.859, 4.606, 8.226], [10.314, 1.623, 10.728], [10.096, 3.726, 13.553], [1.22, 8.806, 6.42], [1.096, 5.069, 11.283], [5.151, 5.376, 10.258], [9.922, 4.499, 5.683], [8.8, 5.603, 5.287], [1.813, 5.718, 7.531], [5.887, 7.891, 8.235], [0.025, 7.794, 11.95], [0.667, 3.89, 12.34], [6.483, 8.812, 12.068], [4.932, 5.23, 7.686], [3.539, 5.602, 5.464], [1.672, 10.238, 10.301], [0.348, 3.296, 14.938], [0.9, 5.006, 5.166], [4.825, 9.42, 10.075], [0.679, 9.319, 9.406], [7.87, 8.108, 9.918], [8.934, 7.864, 12.286], [4.967, 3.49, 5.772], [1.839, 7.519, 5.677], [0.887, 8.7, 12.933], [8.409, 1.913, 5.649], [7.998, 6.759, 7.524], [3.024, 1.074, 8.01], [6.268, 4.794, 23.261], [7.38, 3.045, 22.97], [1.66, 9.216, 19.598], [10.101, 10.042, 22.773], [6.822, 2.464, 14.754], [7.71, 1.296, 24.784], [5.024, 9.421, 16.614], [4.901, 1.292, 24.736], [10.1, 3.038, 22.768], [3.604, 10.042, 24.359], [3.38, 8.045, 14.668], [2.131, 10.041, 22.967], [7.381, 10.047, 22.971], [2.366, 9.867, 13.477], [1.016, 1.292, 23.25], [6.079, 4.645, 21.166], [1.018, 8.292, 23.252], [2.459, 8.293, 24.782], [2.459, 1.294, 24.776], [8.856, 3.042, 24.357], [1.018, 4.791, 23.251], [7.305, 3.047, 20.627], [9.446, 5.913, 16.512], [10.35, 3.296, 18.494], [6.269, 8.296, 23.259], [4.12, 9.882, 12.592], [9.598, 6.663, 20.69], [7.654, 6.266, 19.451], [4.852, 10.045, 22.776], [3.504, 4.177, 20.998], [0.057, 2.976, 20.532], [8.855, 10.044, 24.359], [7.712, 4.793, 24.786], [3.577, 1.706, 18.064], [10.153, 1.293, 24.729], [4.902, 4.793, 24.735], [2.13, 6.542, 22.968], [6.265, 1.295, 23.26], [5.925, 8.297, 21.231], [3.528, 2.79, 19.716], [3.604, 6.541, 24.36], [3.602, 3.042, 24.359], [9.038, -0.36, 20.699], [10.098, 6.541, 22.769], [4.902, 8.292, 24.732], [8.186, 7.638, 15.027], [2.459, 4.792, 24.781], [10.399, 6.41, 18.824], [8.787, 3.164, 16.63], [8.858, 6.542, 24.36], [7.712, 8.298, 24.786], [0.054, 8.43, 16.165], [5.221, -0.374, 20.65], [6.128, 1.434, 21.188], [4.851, 6.542, 22.776], [10.154, 4.79, 24.726], [4.851, 3.042, 22.777], [2.131, 3.044, 22.964], [10.154, 8.287, 24.728], [1.436, 4.492, 21.084], [7.747, 8.567, 17.391], [5.446, 8.097, 18.805], [8.828, 1.728, 20.659], [3.052, 9.069, 16.581], [8.999, 4.437, 20.671], [7.38, 6.546, 22.976], [6.803, 2.388, 16.839], [5.827, 6.571, 20.251], [4.034, 5.715, 19.988], [0.834, 8.013, 21.016], [8.631, 8.241, 21.104], [4.854, 2.438, 16.817], [4.443, 6.039, 16.231], [6.322, 9.438, 17.967], [5.141, 0.466, 18.724], [8.599, 4.834, 18.195], [7.625, 1.507, 13.499], [6.523, 1.362, 12.239], [2.351, -0.13, 15.334], [10.214, 0.879, 16.439], [7.813, 5.964, 14.947], [9.1, 2.525, 13.052], [0.1, 2.553, 16.657], [8.149, -0.055, 14.186], [8.868, 9.695, 16.006], [4.33, 6.428, 14.59], [10.319, 9.98, 19.299], [3.408, 5.23, 13.854], [1.609, 6.041, 16.215], [2.58, -0.059, 17.991], [1.94, 7.969, 18.011], [6.191, 6.148, 14.045], [3.336, 9.736, 20.467], [1.821, 2.495, 17.15], [0.423, 6.904, 17.054], [7.222, 9.979, 19.61], [7.329, 0.515, 16.92], [7.082, 3.282, 18.682], [0.975, 1.372, 21.147], [9.04, 4.961, 13.903], [7.08, 5.23, 16.358]]}, "run_times": ["melt and quench of 2 cells with the learned potential PET-MAD, 64 runs (173 atoms): 3,303 to 6,552 s each on 4 vCPUs (AMD EPYC).", "r²SCAN relaxation, 128 runs (173 atoms): 122 to 1,024 s each on 16 vCPUs (AMD EPYC, Intel Xeon).", "HSE06 single point, 3 runs (173 atoms): 577 to 1,211 s each on 16 vCPUs (AMD EPYC, Intel Xeon)."]}